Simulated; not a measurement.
{"formula": "CoIr5Ga6", "space_group": "Cmmm", "property": "Bader charges", "method": {"name": "r²SCAN, with Bader's analysis of the density", "program": "our DFT code", "known_error": "In our tests on over 100 crystals, our DFT code's and VASP's mean charges of an element differed by 0.01 e in the median, and by about 0.3 e at most, in perchlorates, where our DFT code's match a calculation with all the electrons."}, "notes": ["Sites are numbered by element in the order of the structure's list, and are given only where an element's atoms differ by 0.05 e or more.", "A Bader charge is not an oxidation state: in a salt it's usually smaller, and in an alloy it also counts how the atoms share the space.", "Our own script averages the atoms' charges, and gives any maximum of the density on a bond between two like atoms of a non-metal or metalloid to those atoms.", "Electrons between the atoms, as in an electride, count as an atom's unless the density has a maximum there.", "The values leave out spin–orbit coupling.", "The remaining notes are on the crystal's structure and ground state.", "r²SCAN puts the magnetic metals Cr, Fe and Co too low in energy beside many of their compounds, so one that has been made can seem unstable, most of all where that element is among its competing phases.", "r²SCAN can give a metal moments that are too large, or that the real one lacks, and can choose the wrong order."], "caution": "The crystal's structure or ground state is in some doubt; see the notes after the results.", "structure": {"cell": {"a": 4.265, "b": 12.803, "c": 5.97}, "sites": [["Co", "2a", 0, 0, 0], ["Ir", "2d", 0, 0, 0.5], ["Ir", "4i", 0, 0.3338, 0], ["Ir", "4j", 0, 0.3321, 0.5], ["Ga", "4l", 0, 0.5, 0.2411], ["Ga", "8n", 0, 0.163, 0.2445]], "relaxed_in": "r²SCAN", "starting_structure": "a calculated one from the Alexandria database"}, "values": {"mean_charges_e": {"Co": 0.01, "Ir": -0.97, "Ga": 0.81}, "charges_of_unlike_sites_e": {"Ir1": -1.06, "Ir2": -1.06, "Ir3": -0.82}, "mean_basin_volumes_Å3": {"Co": 11.6, "Ir": 18.2, "Ga": 10.1}}, "ground_state": {"method": "r²SCAN", "program": "our DFT code", "energy_above_hull_meV_per_atom": 25, "magnetic_order": "ferromagnetic", "kind_of_order_is_decided_in_this_method": false}, "notes_on_the_results": {"notes": ["The remaining notes are on the crystal's structure and ground state.", "The magnetic order is undecided, since the lowest states are too close to rank with confidence."]}, "run_times": {"this_property": ["Our DFT code, r²SCAN single point with Bader charges (12 atoms, 560 k-points, spin-polarised): 49 s on 16 vCPUs (AMD EPYC)."]}}